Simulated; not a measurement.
{"formula": "Sr2SnSe3", "space_group": "Immm", "property": "Bader charges", "method": {"name": "r²SCAN+rVV10, with Bader's analysis of the density", "program": "our DFT code", "known_error": "In our tests on over 100 crystals, our DFT code's and VASP's mean charges of an element differed by 0.01 e in the median, and by about 0.3 e at most, in perchlorates, where our DFT code's match a calculation with all the electrons."}, "notes": ["A Bader charge is not an oxidation state: in a salt it's usually smaller, and in an alloy it also counts how the atoms share the space.", "Our own script averages the atoms' charges, and gives any maximum of the density on a bond between two like atoms of a non-metal or metalloid to those atoms.", "The values leave out spin–orbit coupling.", "The remaining notes are on the crystal's structure and ground state.", "The gap in r²SCAN+rVV10 is typically 20 to 30% too narrow, by our tests."], "values": {"mean_charges_e": {"Sr": 1.5, "Sn": 0.93, "Se": -1.31}, "mean_basin_volumes_Å3": {"Sr": 19.3, "Sn": 25.0, "Se": 37.7}}, "structure": {"cell": {"a": 4.367, "b": 6.161, "c": 13.13}, "sites": [["Sr", "4i", 0, 0, 0.3341], ["Sn", "2a", 0, 0, 0], ["Se", "2d", 0.5, 0, 0.5], ["Se", "4j", 0.5, 0, 0.1638]], "relaxed_in": "r²SCAN+rVV10", "starting_structure": "a calculated one from the Alexandria database"}, "ground_state": {"method": "r²SCAN+rVV10", "program": "our DFT code", "energy_above_hull_meV_per_atom": 38, "magnetic_order": "none"}, "run_times": {"this_property": ["Our DFT code, r²SCAN+rVV10 single point with Bader charges (6 atoms, 240 k-points): 14 s on 4 vCPUs (AMD EPYC)."]}}